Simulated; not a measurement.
{"formula": "Ba8PdAu2In", "space_group": "P2/m", "property": "orbital make-up of the electronic states", "method": {"name": "r²SCAN, with Löwdin's projections of the states", "program": "our DFT code", "known_error": "In our tests on 61 crystals, our DFT code and VASP agreed within 0.05 eV on a centre and 1 point on a share nine times in ten, but another choice of orbitals often changes a share by 10 to 60% of itself, and typically moves a centre by 0.1 eV, or by 0.3 for an early metal's d and 0.7 for a metal's p."}, "notes": ["Our DFT code projects the states on free atoms' orbitals, made orthogonal by Löwdin's method, and our own script averages over energy, so counts and shares are approximate.", "A shell's centre is the mean energy of the middle 80% of its filled states, over all its element's atoms, and its marks are the means around their 10% and 90% points. Its count includes its share of the bonds, so a formally empty shell has one too.", "Energies are from the Fermi level, and states are counted down to −12 eV, or −17 for Ba 5p, In 5s and In 5p. A shell may have gaps between its marks, so its centre is a mean and needn't be a level. Weight in a distant band can pull a mark far out, and the centre too.", "Densities of states are of both spins, and are converged to about 5%, except beside narrow peaks and in dips. Those at the Fermi level are averaged over about 0.1 eV, so beside a steep edge they take in its tail.", "The rest of the states lies in shells that aren't named, such as most elements' outer s, or in no orbital, as between the atoms. Most metals' empty p shells aren't projected on, so their neighbours' counts and shares take in part of that weight.", "The empty d shell of Ba is projected on for the shares, and not for the counts.", "The d shell of Ba is wide enough to take in part of the neighbours' states, so its weight at the Fermi level can be too high.", "These states are calculated without spin–orbit coupling, which would split Au 5d, Ba 5p and In 5p."], "structure": {"cell": {"a": 7.728, "b": 9.943, "c": 7.894, "beta": 91.19}, "sites": [["Ba", "2m", 0.2741, 0, 0.6865], ["Ba", "2n", 0.2842, 0.5, 0.6675], ["Ba", "4o", 0.219, 0.2275, 0.1807], ["Pd", "1a", 0, 0, 0], ["Au", "2l", 0.5, 0.2453, 0.5], ["In", "1b", 0, 0.5, 0]], "relaxed_in": "r²SCAN", "starting_structure": "a calculated one from the Alexandria database"}, "values": {"filled_shells": {"Ba 5p": {"electrons_per_atom": 6.0, "centre_eV": -14.6, "lower_mark_eV": -14.8, "upper_mark_eV": -14.4}, "Pd 4d": {"electrons_per_atom": 9.7, "centre_eV": -2.99, "lower_mark_eV": -3.1, "upper_mark_eV": -2.9}, "Au 5d": {"electrons_per_atom": 9.9, "centre_eV": -4.83, "lower_mark_eV": -4.9, "upper_mark_eV": -4.8}, "In 5s": {"electrons_per_atom": 1.8, "centre_eV": -5.08, "lower_mark_eV": -5.3, "upper_mark_eV": -2.8}, "In 5p": {"electrons_per_atom": 3.3, "centre_eV": -0.85, "lower_mark_eV": -3.2, "upper_mark_eV": -0.2}}, "states_at_the_fermi_level_per_eV_per_atom": 0.97, "mean_states_per_eV_per_atom_in_ranges_from_the_fermi_level": {"−1.5 to 0 eV": 0.72, "−0.3 to 0 eV": 0.73, "0 to 0.3 eV": 0.94, "0 to 1.5 eV": 1.46}, "shares_at_the_fermi_level_percent": {"Ba 5d": 63, "In 5p": 12, "In 5s": 1, "the rest": 24}, "states_at_the_fermi_level_per_eV_per_atom_of_its_element": {"Ba 5d": 0.91, "Pd 4d": 0.048, "Au 5d": 0.019, "In 5s": 0.073, "In 5p": 1.4}}, "ground_state": {"method": "r²SCAN", "program": "our DFT code", "energy_above_hull_meV_per_atom": 65, "magnetic_order": "none"}, "notes_on_the_results": {"notes": ["Within 1.5 eV of the Fermi level the density of states, per eV and atom and averaged over about 0.1 eV, is highest (2.18) at +0.80 eV. It stays above half of that from +0.33 to +1.13 eV. Unaveraged, it is under 0.002, as in a gap or a very light band, from about −2.03 to −1.48 eV."]}, "run_times": {"this_property": ["Our DFT code, r²SCAN single point with density of states, 2 runs (12 atoms, 100 k-points, 567-point k-mesh for the density of states): 52 s to 2.4 min each on 16 vCPUs.", "Of these, the runs added for the analysis of the shells (methods run: r²SCAN) used 38 vCPU-minutes.", "Of these, the runs added for the analysis of the Fermi level (methods run: r²SCAN) used 14 vCPU-minutes.", "A calculation may also rest on runs that weren't added for it."]}}